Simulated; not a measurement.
{"formula": "LiSr2InGe2", "space_group": "Pnma", "property": "plasma frequency and Fermi velocity", "method": {"name": "r²SCAN", "program": "The DFT code and BoltzTraP2 26.3.1", "known_error": "In our tests on 28 metals, its plasma frequencies missed the measured ones by 13% in the median and were mostly too high, most of all in the magnets Fe and FeSn, at 1.7 and 2.6 times the measured."}, "caution": "Some of these results are doubtful; see the notes after them.", "structure": {"cell": {"a": 7.513, "b": 4.618, "c": 17.476}, "sites": [["Li", "4c", 0.0159, 0.25, 0.0669], ["Sr", "4c", 0.1561, 0.25, 0.5606], ["Sr", "4c", 0.4983, 0.25, 0.7218], ["In", "4c", 0.1688, 0.25, 0.3459], ["Ge", "4c", 0.2232, 0.25, 0.9335], ["Ge", "4c", 0.2892, 0.25, 0.1863]], "relaxed_in": "r²SCAN", "starting_structure": "a measured one from the Crystallography Open Database"}, "values": {"plasma_frequency_eV": null, "rms_fermi_velocity_1e5_m_per_s": null, "resistivity_times_mean_free_path_1e-16_ohm_m2": null}, "ground_state": {"method": "r²SCAN", "program": "dft", "energy_above_hull_meV_per_atom": 0, "magnetic_order": "none"}, "notes_on_the_results": {"notes": ["BoltzTraP2 interpolated the bands from 8064 irreducible k-points. The sums over the Fermi surface are at 300 K, without spin–orbit coupling. The plasma frequency is Drude's, unscreened. All electrons are taken to have one mean free path λ, which isn't calculated. Correlations that make electrons heavier are left out. The figures below failed a check, so they are only a guide, and aren't given as values.", "The plasma frequency is 0.34 eV along b, 0.16 along a and 0.14 along c, with a root mean square of 0.23. The root-mean-square velocity is 2.88 × 10⁵ m/s. On their own k-mesh, these sums have 0.006 states per eV and atom at the Fermi level.", "The resistivity times λ is 1400 × 10⁻¹⁶ Ω m² along b, 5100 along a and 7000 along c, with a harmonic mean of 2900. A product of over 999 isn't given as a value, since it is only rough, and the k-mesh's noise can make it far too low.", "With under 0.02 states per eV and atom at the Fermi level the sums are unsure, since the k-meshes may miss or misjudge such small pockets of carriers. The valence and conduction bands overlap by next to nothing, if at all, so the number of carriers depends strongly on the temperature.", "A plasma frequency under 0.2 eV may be mostly the k-mesh's noise.", "The remaining notes are on the crystal's structure and ground state.", "The ground state's bands, in r²SCAN, touch or overlap only slightly, and that functional can close a real gap."]}, "run_times": {"this_property": ["r²SCAN single point with band energies, 20 runs (24 atoms, 84 k-points): from 20 s (bands at 36 k-points) to 3.5 min (bands at 1,344 k-points) on 16 vCPUs (AMD EPYC), summing to 37 min.", "BoltzTraP2, band interpolation and Boltzmann transport, 6 runs (24 atoms, 8 bands): from 2 s (175 irreducible k-points) to 65 s (3,042 irreducible k-points) on 4 vCPUs (AMD EPYC), summing to 84 s.", "BoltzTraP2, band interpolation and Boltzmann transport (24 atoms, 8 bands, 8,064 irreducible k-points): 3.8 min on 32 vCPUs (AMD EPYC).", "Together these used 12 vCPU-hours."]}}